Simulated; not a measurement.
{"stack_from_the_bottom_up": "W(110) | 4 atomic planes of W2N(001) | W(110)", "subject": "The electrical resistance and the adhesion of a thin crystalline layer between two conductors, as at the floor of a via in a chip's wiring.", "series": ["Conductors on both sides of 4 atomic planes of W2N(001) (what changes is the conductor, and with it the match of the lattices)", "Liners between two crystals of W(110) (what changes is the liner, which is one sheet, a film of about 1 nm, or a few such films)"], "method": {"structure": "Plane-wave PAW r²SCAN in our DFT code, at 0 K, with a smooth cutoff centred on 510 eV and no spin–orbit coupling. The slab has 116 atoms and 56 Å², with vacuum beyond it and a dipole correction. Its crystals share one plane lattice, at which each bulk was relaxed along the normal. Each lead's outer planes keep that bulk's spacing, and the upper ones move as one block. The rest was relaxed with 14 k-points in the plane and 0.2 eV of Gaussian smearing, without spin.", "search": "The learned potentials PET-MAD-XS and PET-MAD proposed forms, in 1,215 relaxations and short anneals. Those varied each crystal's translation and twin, and the number of each lead's atoms at its face (by whole formula units), which come from or go to its bulk. The first, independent searches ended 0.00 and 0.07 J/m² over PET-MAD's lowest, and others went on from their forms, so a lower one may well exist. r²SCAN relaxed 6 forms, and the lowest that kept both leads' crystals whole is given. The faces, their terminations and orientation, and the repeat were chosen, and not searched. The interfaces were kept sharp, so mixing and reaction weren't tried.", "resistance": "Landauer transmission at zero bias between two semi-infinite perfect crystals, from plane-wave PAW DFT in our DFT code, in r²SCAN, PBEsol, LAK (the meta-GGA of Lebeda, Aschebrock and Kümmel) and PBEsol+SOC (with spin–orbit coupling), all on one structure. The junction's potential comes from a slab of 196 atoms, with about 15 Å or more of each crystal, k-points that span 38 Å or more, a Gaussian smearing of 0.1 eV and no search for lower electronic states. Each crystal's potential comes from a bulk run of its own. The plane waves fade out smoothly around 510 eV in r²SCAN, 480 eV in PBEsol, 570 eV in LAK and 480 eV in PBEsol+SOC. The conductance per area, G, is averaged over the electrons' energies at 300 K, with the atoms at rest, and is summed over 90 inequivalent k-points in r²SCAN, on a fixed mesh of 22×8. With G₁ and G₂ the perfect crystals' ballistic conductances, the specific resistance is 1/G − (1/G₁ + 1/G₂)/2, a formula that takes the arriving electrons' directions to be randomised. 1 fΩ m² is 10⁻¹⁵ Ω m².", "adhesion": "The work of adhesion parts two materials. A bare lead is left with a perfect, pure face, for which any atoms come from or go to its bulk, and a film stays on its other side. Each half keeps the stack's plane lattice, and was shaken and relaxed by r²SCAN, with no search for reconstructions. The energies are single points with 30 k-points and 0.15 eV of smearing, extrapolated to none, each with a search for lower electronic states, which tries other magnetic orders in r²SCAN only. PBEsol and RPBE use r²SCAN's structures, scaled evenly to their own mean volume of the two leads."}, "checks_and_errors": {"resistance": "This method missed its lab check. On sharp joins of 27 pairs of elemental metals, the main method differed from the resistances measured in cold, mostly sputtered multilayers by a factor of 1.8 on average, with 16 too high, and several off by over threefold. A magnet counted by a quarter of the sum of its two spins' resistances. Without the 4 pairs that mix most in those samples the mean factor was 1.6. Where two pairs' measurements differ by over 75%, it ordered them rightly 83% of the time. Through a layer of h-BN it was many orders of magnitude under the one measurement, whose transferred sheet may not have been in clean contact. We found no usable measurement for a conducting liner, a residue or a compound's join. As a second code, SIESTA with TBtrans repeated 88 of our smaller junctions in PBEsol, on the same structures and by the same formula. Of those, 53 had a liner or residue, and 81 were drawn at random. It gave no result on 2 more. It hadn't finished 2 more. Our DFT code's whole resistance differed from SIESTA's by a median 1.9%, and by at most 17%.", "adhesion": "Works of adhesion missed our lab check, on 12 similar pairs, nearly all with Cu. Clean cells at 0 K differed from the measurements, most of which were made hot, by 99% of their size on average (10 too high).", "our_tests_of_these_stacks": "In 12 stacks, longer leads with refined k-points moved the resistance by under 4%, but by 9% through graphene. In eight, denser k-points moved the work by under 1%. Relaxing 4 Å more of each lead moved the work by up to 3%, and the resistance by up to 4% in six joins and by 5, 9 and 21% through three crystalline films. In 11 such stacks drawn at random, a search of twice the effort from another seed found a form over 0.01 J/m² lower once, by 0.08 J/m². The match matters more: Mo(001) | TiN(001) | Mo(001) had about three times the resistance and twice the adhesion with Mo[100] along TiN[110], atom for atom, as with their cube axes aligned, at 8:9 cells.", "limits": "The film has no vacancies or grain boundaries, and its atoms are at rest, so it lacks a real film's own resistivity, and its resistance needn't rise with its thickness. A real liner is often amorphous, off its formula or oxidised. A small repeat has no widely spaced misfit dislocations, and fixes the crystals' orientation and strain."}, "layers_in_r²SCAN": {"lower W": {"crystal": "bcc", "surface_cells": 8, "principal_strains_in_the_plane_percent": [0.5, -1.4], "strain_along_the_normal_percent": 0.4}, "W2N": {"crystal": "fcc metal with ordered N in half of its octahedral holes", "surface_cells": 3, "principal_strains_in_the_plane_percent": [3.0, -1.0], "height_from_its_lowest_atom_to_its_highest_A": 6.81, "mean_and_largest_distance_of_an_atom_from_its_crystal's_site_A": [0.82, 3.65], "least_angle_between_its_closest_rows_of_metal_atoms_and_those_of_the_crystal_below_deg": 8}, "upper W": {"crystal": "bcc", "surface_cells": 8, "principal_strains_in_the_plane_percent": [0.5, -1.4], "strain_along_the_normal_percent": 0.4, "least_angle_between_its_closest_rows_of_metal_atoms_and_those_of_the_crystal_below_deg": 8}, "atoms_added_to_the_lower_and_the_upper_lead's_perfect_face": [0, 0]}, "resistance": {"by_method": {"r²SCAN": {"specific_resistance_fOhm_m2": 2.64, "conductance_per_fOhm_m2": 0.2595, "perfect_crystal's_ballistic_conductance_per_fOhm_m2": 0.824, "percent_of_channels_reflected": 68.5, "change_in_the_resistance_on_every_other_k_point_percent": 4.3}, "PBEsol": {"specific_resistance_fOhm_m2": 2.42, "conductance_per_fOhm_m2": 0.2833, "perfect_crystal's_ballistic_conductance_per_fOhm_m2": 0.901, "percent_of_channels_reflected": 68.5, "change_in_the_resistance_on_every_other_k_point_percent": 3.0}, "LAK": {"specific_resistance_fOhm_m2": 2.94, "conductance_per_fOhm_m2": 0.2295, "perfect_crystal's_ballistic_conductance_per_fOhm_m2": 0.708, "percent_of_channels_reflected": 67.6, "change_in_the_resistance_on_every_other_k_point_percent": 5.7}, "PBEsol+SOC": {"specific_resistance_fOhm_m2": 2.8, "conductance_per_fOhm_m2": 0.244, "perfect_crystal's_ballistic_conductance_per_fOhm_m2": 0.771, "percent_of_channels_reflected": 68.3, "change_in_the_resistance_on_every_other_k_point_percent": 0.9}}, "range_across_methods_as_percent_of_their_mean": 19.4, "what_it_adds_to_a_via_of_10_by_10_nm_in_r²SCAN_ohm": 26.4}, "adhesion": {"lower W | W2N": {"work_of_adhesion_J_m2": {"r²SCAN": 5.17, "PBEsol": 5.4, "RPBE": 4.42}, "work_functions_of_the_parted_faces_in_r²SCAN_eV": {"lower half": 4.87, "upper half": 4.12}}, "W2N | upper W": {"work_of_adhesion_J_m2": {"r²SCAN": 5.08, "PBEsol": 5.28, "RPBE": 4.34}, "work_functions_of_the_parted_faces_in_r²SCAN_eV": {"lower half": 4.1, "upper half": 4.87}}}, "other_low_forms": [{"r²SCAN_energy_over_the_given_form_J_m2": 0.027, "r²SCAN_specific_resistance_fOhm_m2": 2.77}], "with_copper_for_comparison": {"Cu(111) | 4 atomic planes of W2N(001) | Cu(111)": {"specific_resistance_fOhm_m2": {"r²SCAN": 2.09, "PBEsol": 2.03, "LAK": 2.14}, "work_of_adhesion_J_m2": {"r²SCAN": 2.72, "PBEsol": 2.92, "RPBE": 2.08}}}, "bonds_and_charges_in_r²SCAN": {"lower W | W2N": {"spacing_of_the_two_first_layers_A": 2.19, "their_ranges_of_heights_A": [0.35, 0.76], "pairs_of_the_two_materials": {"W-N": {"shortest_A": 2.12, "within_2.59_A": {"per_nm2": 7.1, "mean_A": 2.22}}, "W-W": {"shortest_A": 2.54, "within_3.48_A": {"per_nm2": 42.7, "mean_A": 2.96}}}, "atoms_at_the_interface": {"lower W": {"W": {"atoms": 8, "mean_bader_charge_e": 0.14}}, "W2N": {"W": {"atoms": 6, "mean_bader_charge_e": 0.54}, "N": {"atoms": 3, "mean_bader_charge_e": -1.52}}}}, "W2N | upper W": {"spacing_of_the_two_first_layers_A": 2.29, "their_ranges_of_heights_A": [0.33, 0.45], "pairs_of_the_two_materials": {"N-W": {"shortest_A": 2.12, "within_2.59_A": {"per_nm2": 3.6, "mean_A": 2.18}}, "W-W": {"shortest_A": 2.52, "within_3.48_A": {"per_nm2": 42.7, "mean_A": 2.98}}}, "atoms_at_the_interface": {"W2N": {"W": {"atoms": 6, "mean_bader_charge_e": 0.59}, "N": {"atoms": 3, "mean_bader_charge_e": -1.56}}, "upper W": {"W": {"atoms": 8, "mean_bader_charge_e": 0.09}}}}, "the leads' deeper relaxed planes": {"lower W": {"W": {"atoms": 16, "mean_bader_charge_e": 0.01}}, "upper W": {"W": {"atoms": 16, "mean_bader_charge_e": 0.01}}}, "net_bader_charge_e_per_nm2": {"lower W": 2.2, "W2N": -3.8, "upper W": 1.6}}, "notes": ["The W2N is partly rebuilt, with its atoms 0.8 Å from its crystal's sites on average, and up to 3.6 Å."], "structure": {"about": "The relaxed slab. Its first 16 atoms and its next 16 are perfect crystal, which the lower and the upper lead continue.", "cell_A": [[4.4172, 0.0, 0.0], [0.0, 12.7389, 0.0], [0.0, 0.0, 42.0]], "atoms_A": [["W", 0.0, 6.369, 8.751], ["W", 2.209, 4.777, 8.751], ["W", 0.0, 3.185, 8.751], ["W", 2.209, 1.592, 8.751], ["W", 0.0, 0.0, 8.751], ["W", 2.209, 11.147, 8.751], ["W", 0.0, 9.554, 8.751], ["W", 2.209, 7.962, 8.751], ["W", 0.0, 4.777, 6.5], ["W", 2.209, 3.185, 6.5], ["W", 0.0, 1.592, 6.5], ["W", 2.209, 0.0, 6.5], ["W", 0.0, 11.147, 6.5], ["W", 2.209, 9.554, 6.5], ["W", 0.0, 7.962, 6.5], ["W", 2.209, 6.369, 6.5], ["W", 2.154, 10.954, 32.828], ["W", 4.363, 12.546, 32.828], ["W", 2.154, 1.4, 32.828], ["W", 4.363, 2.992, 32.828], ["W", 2.154, 4.584, 32.828], ["W", 4.363, 6.177, 32.828], ["W", 2.154, 7.769, 32.828], ["W", 4.363, 9.361, 32.828], ["W", 2.154, 9.361, 35.078], ["W", 4.363, 10.954, 35.078], ["W", 2.154, 12.546, 35.078], ["W", 4.363, 1.4, 35.078], ["W", 2.154, 2.992, 35.078], ["W", 4.363, 4.584, 35.078], ["W", 2.154, 6.177, 35.078], ["W", 4.363, 7.769, 35.078], ["W", 4.399, 11.108, 15.605], ["W", 2.215, 9.521, 15.512], ["W", 0.063, 7.943, 15.457], ["W", 2.25, 6.336, 15.309], ["W", 0.026, 4.885, 15.359], ["W", 2.16, 3.309, 15.54], ["W", 4.375, 1.661, 15.657], ["W", 2.182, 12.694, 15.599], ["W", 0.007, 9.564, 13.267], ["W", 2.225, 7.981, 13.195], ["W", 0.019, 6.387, 13.157], ["W", 2.219, 4.755, 13.183], ["W", 4.41, 3.151, 13.264], ["W", 2.197, 1.581, 13.333], ["W", 4.407, 0.0, 13.326], ["W", 2.205, 11.15, 13.304], ["W", 0.008, 7.983, 10.985], ["W", 2.215, 6.372, 10.967], ["W", 0.003, 4.769, 10.98], ["W", 2.206, 3.164, 11.006], ["W", 4.412, 1.58, 11.036], ["W", 2.205, 0.001, 11.036], ["W", -0.002, 11.162, 11.03], ["W", 2.212, 9.581, 11.003], ["W", 2.167, 10.919, 17.866], ["W", 2.288, 7.598, 17.51], ["W", 2.159, 1.56, 17.726], ["N", 3.557, 5.878, 17.154], ["N", 2.088, 3.649, 17.632], ["N", 4.323, 1.895, 17.862], ["W", 4.342, 12.514, 17.918], ["W", 4.393, 9.268, 17.788], ["W", 4.151, 4.034, 17.766], ["W", 2.023, 0.041, 19.953], ["W", 2.028, 8.764, 19.725], ["W", 1.849, 4.396, 19.582], ["N", 2.128, 2.215, 19.769], ["N", 2.174, 10.729, 20.241], ["N", 2.04, 6.468, 19.27], ["W", 4.398, 2.018, 20.003], ["W", 4.355, 10.744, 20.145], ["W", 4.298, 6.41, 19.264], ["W", 4.371, 12.532, 22.218], ["W", 4.304, 8.342, 21.572], ["W", 4.282, 4.409, 21.428], ["N", 2.237, 12.677, 22.0], ["N", 2.111, 8.508, 21.753], ["N", 2.111, 4.266, 21.636], ["W", 2.372, 2.168, 21.797], ["W", 2.195, 10.564, 22.339], ["W", 2.28, 6.413, 21.445], ["W", 4.369, 2.342, 23.692], ["W", 4.346, 9.808, 23.877], ["W", 4.341, 6.527, 23.665], ["N", 4.378, 4.442, 23.637], ["N", 2.152, 2.684, 23.845], ["N", 0.947, 11.538, 23.799], ["W", 2.103, 4.811, 23.793], ["W", 2.089, 0.6, 23.963], ["W", 2.116, 8.057, 23.782], ["W", 2.166, 2.882, 25.954], ["W", 4.358, 4.565, 25.879], ["W", 2.147, 6.238, 25.985], ["W", 4.356, 7.835, 26.006], ["W", 2.162, 9.423, 26.108], ["W", 4.364, 10.996, 26.186], ["W", 2.156, 12.482, 26.334], ["W", 4.356, 1.29, 26.121], ["W", 2.151, 1.43, 28.362], ["W", 4.363, 3.011, 28.246], ["W", 2.152, 4.584, 28.216], ["W", 4.361, 6.171, 28.25], ["W", 2.154, 7.769, 28.288], ["W", 4.365, 9.352, 28.351], ["W", 2.161, 10.927, 28.43], ["W", 4.361, 12.549, 28.438], ["W", 2.154, 12.55, 30.618], ["W", 4.362, 1.42, 30.585], ["W", 2.153, 3.015, 30.552], ["W", 4.362, 4.591, 30.526], ["W", 2.154, 6.167, 30.541], ["W", 4.364, 7.746, 30.559], ["W", 2.155, 9.334, 30.586], ["W", 4.364, 10.944, 30.608]]}, "run_times": ["r²SCAN relaxation of a bulk crystal, in our DFT code (1 atoms): 4 s on 8 vCPUs (AMD EPYC).", "r²SCAN relaxation of a bulk crystal, in our DFT code (6 atoms): 13 s on 16 vCPUs (AMD EPYC).", "r²SCAN relaxation of the bulk crystals on their common plane lattice, in our DFT code (6 atoms): 70 s on 16 vCPUs (AMD EPYC).", "search for the stack's forms with the learned potentials PET-MAD-XS and PET-MAD, 4 runs (116 atoms): 718 to 1,886 s each on 16 vCPUs (AMD EPYC, Intel Xeon).", "r²SCAN relaxation of the stack, in our DFT code, 6 runs (114 to 116 atoms): 28 to 53 s each on one H200.", "r²SCAN single point of a strained bulk crystal, in our DFT code (1 atoms): 39 s on 16 vCPUs (AMD EPYC).", "r²SCAN single point, in our DFT code, 4 runs (40 to 116 atoms): 23 to 58 s each on one H200.", "r²SCAN relaxation of one of the parted halves, in our DFT code, 2 runs (40 to 76 atoms): 60 to 322 s each on 16 vCPUs (AMD EPYC).", "r²SCAN single point, in our DFT code, 2 runs (40 to 76 atoms): 809 to 867 s each on 16 vCPUs (AMD EPYC).", "PBEsol relaxation of a bulk crystal, in our DFT code (1 atoms): 8 s on 16 vCPUs (AMD EPYC).", "PBEsol single point, in our DFT code, 2 runs (40 to 76 atoms): 201 to 702 s each on 16 vCPUs (AMD EPYC, Intel Xeon).", "RPBE relaxation of a bulk crystal, in our DFT code (1 atoms): 7 s on 16 vCPUs (AMD EPYC).", "RPBE single point, in our DFT code, 2 runs (40 to 76 atoms): 166 to 583 s each on 16 vCPUs (AMD EPYC).", "PBEsol single point, in our DFT code, 3 runs (40 to 116 atoms): 15 to 30 s each on one H200.", "RPBE single point, in our DFT code, 3 runs (40 to 116 atoms): 20 to 30 s each on one H200.", "r²SCAN relaxation of one of the parted halves, in our DFT code, 2 runs (40 to 76 atoms): 9 to 14 s each on one H200.", "r²SCAN transmission in our DFT code, 2 runs (196 atoms): 81 to 85 s each on one H200.", "PBEsol transmission in our DFT code (196 atoms): 79 s on one H200.", "LAK transmission in our DFT code (196 atoms): 96 s on one H200.", "PBEsol+SOC transmission in our DFT code (196 atoms): 384 s on one H200."]}